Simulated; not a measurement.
{"formula": "VMnRu2", "space_group": "P4/mmm", "property": "altermagnetism and spin splitting", "method": {"name": "r²SCAN", "program": "dft", "known_error": "Its classing of a given order agreed with a second analysis for all 137 antiferromagnets in our tests, so it is as sure as the calculated order and structure."}, "notes": ["In the calculated order, spins are opposed in half of the Mn–Mn pairs at 3.00 Å and in half at 4.25 Å. The real crystal's pattern can be another.", "The remaining notes are on the crystal's structure and ground state.", "A non-collinear magnetic order, of which none was calculated, may be lower.", "r²SCAN can give a metal moments that are too large, or that the real one lacks, and can choose the wrong order."], "caution": "The crystal's structure or ground state is in some doubt; see the notes after the results.", "values": {"is_altermagnet": false, "largest_spin_moment_within_a_sphere_μB": 3.76}, "structure": {"cell": {"a": 3.003, "c": 6.016}, "sites": [["V", "1a", 0, 0, 0], ["Mn", "1b", 0, 0, 0.5], ["Ru", "2h", 0.5, 0.5, 0.2376]], "relaxed_in": "r²SCAN", "starting_structure": "a calculated one from the Open Quantum Materials Database"}, "ground_state": {"method": "r²SCAN", "program": "dft", "energy_above_hull_meV_per_atom": 0, "magnetic_order": "antiferromagnetic"}, "notes_on_the_results": {"notes": ["It isn't an altermagnet, since a translation takes one spin's atoms to the other's, which makes the two spins' bands the same at every k-point. None of the orders that were searched is one.", "The remaining notes are on the crystal's structure and ground state.", "In its magnetic order, a distortion shifts atoms by up to 0.01 Å, which is averaged out in the structure that is given."]}}